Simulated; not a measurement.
{"formula": "BaSr2Al", "space_group": "P4mm", "property": "relaxed structure and formation energy", "method": {"name": "r²SCAN", "program": "dft", "known_error": "On alloys and other crystals with few anions or none in our tests, it missed measured formation enthalpies by 0.05 eV per atom and volumes by 1.5% on average. Its competing phases and elements may have used any of our builds. Put on one zero, their energies agreed within 0.13 meV per atom in nine of ten, but about one magnetic run in fifty ended in another state."}, "notes": ["A learned potential took the relaxation's first steps, and DFT finished it. No distortion of lower symmetry was looked for, except any that an order of spins or orbitals brings, so the crystal may be unstable against one.", "The hull is built from a list of measured and predicted phases of these elements, in the same method. Most of those were relaxed by a learned potential and then loosely by DFT, which in a few left the potential's cell as it was.", "The states at the Fermi level are averaged over about 0.1 eV.", "A label such as Sr1 counts that element's sites, in the structure's order.", "The formation energy is relative to bcc Ba, fcc Sr (ferromagnetic in r²SCAN, unlike the real metal; the moments lower that metal by about 8 meV per Sr atom) and fcc Al.", "Our list of phases has no other structure of this formula, so none was compared."], "caution": "Some of these results are doubtful; see the notes after them.", "values": {"formation_energy_eV_per_atom": -0.076, "energy_above_hull_meV_per_atom": 62, "cohesive_energy_eV_per_atom": 2.38, "band_gap_eV": 0.0, "states_at_fermi_level_per_eV_per_atom": 0.5, "unenhanced_sommerfeld_coefficient_mJ_per_K2_per_mol_of_atoms": 1.17, "density_g_per_cm3": 3.08, "volume_Å3_per_atom": 45.72, "magnetic_order": "antiferromagnetic", "kind_of_order_is_decided_in_this_method": true, "net_moment_μB_per_formula_unit": 0.0, "dimensions_of_bonding": 3, "is_polar": true, "nearest_neighbours_Å": {"Sr–Al": 3.42, "Ba–Al": 3.59, "Sr–Sr": 4.08}, "neighbours": {"Ba": "4 Al at 3.59 Å, 5 Sr (1 at 3.98 and 4 at 4.65 Å) and 4 Ba at 4.08 Å", "Sr1": "4 Al at 3.42 Å, 1 Ba at 3.98 Å and 8 Sr (4 at 4.08 and 4 at 4.44 Å)", "Sr2": "8 Sr (4 at 4.08 and 4 at 4.44 Å) and 4 Ba at 4.65 Å", "Al": "4 Sr at 3.42 Å and 4 Ba at 3.59 Å"}, "lowest_mixture_of_other_formulas": [{"formula": "Sr8Al7", "space_group": "P2_13", "share_of_atoms": 0.536, "formation_energy_eV_per_atom": -0.244, "structure_is_from": "the Materials Project"}, {"formula": "Ba13Sr2", "space_group": "P-1", "share_of_atoms": 0.276, "formation_energy_eV_per_atom": -0.022, "structure_is_from": "Alexandria"}, {"formula": "BaSr17", "space_group": "C2/m", "share_of_atoms": 0.188, "formation_energy_eV_per_atom": -0.006, "structure_is_by_analogy": true}], "energy_above_that_mixture_meV_per_atom": 62}, "structure": {"cell": {"a": 4.08, "c": 10.988}, "sites": [["Ba", "1a", 0, 0, 0], ["Sr", "1a", 0, 0, 0.3619], ["Sr", "1b", 0.5, 0.5, 0.6685], ["Al", "1b", 0.5, 0.5, 0.195]], "relaxed_in": "r²SCAN", "before_relaxation": {"source": "a calculated one from the Alexandria database", "space_group": "P4mm", "cell": {"a": 4.138, "c": 10.44}, "sites": [["Ba", "1a", 0, 0, 0], ["Sr", "1a", 0, 0, 0.3665], ["Sr", "1b", 0.5, 0.5, 0.6695], ["Al", "1b", 0.5, 0.5, 0.1983]]}}, "notes_on_the_results": {"notes": ["Only some starts reach its moments, and DFT often gives such a metal moments that the real one lacks, so this one's may not be real."]}, "run_times": {"relaxation_and_ground_state": ["The learned potential PET-MAD, first guess at the structure, which DFT may not use (4 atoms): 10 s on 4 vCPUs (Intel Xeon).", "r²SCAN single point, 18 runs: from 5 s (4 atoms, 196 k-points, light settings) to 76 s (8 atoms, 128 k-points, spin-polarised, light settings) on 4 vCPUs, summing to 8.1 min.", "r²SCAN relaxation, 2 runs (4 atoms, 200 k-points, spin-polarised, 5 steps): 49 s to 1.9 min each on 4 vCPUs (AMD EPYC).", "r²SCAN relaxation, 3 runs: from 16 s (4 atoms, 1,152 k-points, 5 steps) to 81 s (8 atoms, 288 k-points, spin-polarised, 5 steps) on 16 vCPUs, summing to 2.0 min.", "r²SCAN single point with band energies (8 atoms, 288 k-points, bands at 77 k-points, spin-polarised): 28 s on 16 vCPUs (AMD EPYC).", "Together these used 84 vCPU-minutes."]}}